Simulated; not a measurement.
{"formula": "CaSbF5", "space_group": "Cc", "property": "electric field gradients and quadrupole couplings", "method": {"name": "r²SCAN", "program": "dft", "known_error": "In our tests on 74 crystals, 83 quadrupole couplings of various elements lay typically 10% from the measured ones, and within 25% four times in five, though small ones can be far off."}, "notes": ["The gradients are for atoms at rest. Vzz is the tensor's principal value of largest size. A coupling is the size of eQVzz/h, for the isotope's tabulated quadrupole moment Q (Stone, IAEA, INDC(NDS)-0833, 2021). A site's number counts its element's sites in the structure's order.", "Spin–orbit coupling is left out, which can move the gradients at and beside Sb. In our tests it moved some heavy elements' by next to nothing, and Bi's in Bi₂Se₃ by over half.", "The remaining notes are on the crystal's structure and ground state.", "The gap of a halide in r²SCAN is typically 25 to 35% too narrow, by our tests."], "caution": "Some of these results are doubtful; see the notes after them.", "structure": {"cell": {"a": 8.475, "b": 6.853, "c": 8.443, "beta": 108.55}, "sites": [["Ca", "4a", 0, 0.004, 0], ["Sb", "4a", 0.013, 0.4553, 0.7748], ["F", "4a", 0.0238, 0.1218, 0.7555], ["F", "4a", 0.2315, 0.4983, 0.9798], ["F", "4a", 0.2615, 0.0775, 0.1513], ["F", "4a", 0.4439, 0.1604, 0.4586], ["F", "4a", 0.4496, 0.2149, 0.8578]], "relaxed_in": "r²SCAN", "starting_structure": "a calculated one from the Materials Project"}, "values": {"sites": {"Ca": {"Vzz_1e21_V_per_m2": 3.04, "asymmetry": 0.26, "isotope": "43Ca", "quadrupole_coupling_size_MHz": 3.0, "highest_NQR_line_MHz": 0.639}, "Sb": {"Vzz_1e21_V_per_m2": -25.8, "asymmetry": 0.38, "Vzz_axis": "at 23° to its shortest bond (to F)", "isotope": "121Sb", "quadrupole_coupling_size_MHz": 339, "highest_NQR_line_MHz": 98.9}, "F1": {"Vzz_1e21_V_per_m2": 4.47, "asymmetry": 0.93}, "F2": {"Vzz_1e21_V_per_m2": 7.36, "asymmetry": 0.15}, "F3": {"Vzz_1e21_V_per_m2": 9.71, "asymmetry": 0.16}, "F4": {"Vzz_1e21_V_per_m2": 12.0, "asymmetry": 0.21}, "F5": {"Vzz_1e21_V_per_m2": 10.2, "asymmetry": 0.08}}}, "ground_state": {"method": "r²SCAN", "program": "dft", "energy_above_hull_meV_per_atom": 61, "magnetic_order": "none"}, "notes_on_the_results": {"notes": ["By Löwdin's projections, Sb's p orbital along the axis of Vzz holds 0.63 electrons, and the two across it 0.42 each on average. These counts move charge from anions to cations, so they compare only between sites with like neighbours, and to about 0.03 electron. In our tests such counts followed large changes of a gradient, but not always those of about 10%.", "Where the asymmetry is near 1, Vzz's sign and axis say little.", "The remaining notes are on the crystal's structure and ground state.", "The crystal's relaxation began in space group P1 with 14 atoms in the primitive cell, and ended within 0.03 Å of the higher symmetry of space group Cc.", "Another structure of this formula, one from the Materials Project in space group Cmcm, lies 51 meV per atom below the crystal."]}, "run_times": {"this_property": ["r²SCAN single point with electric field gradients (14 atoms, 196 k-points): 14 s on 16 vCPUs (AMD EPYC).", "r²SCAN single point (14 atoms, 196 k-points): 20 s on 16 vCPUs (AMD EPYC).", "Together these used 9.1 vCPU-minutes."]}}